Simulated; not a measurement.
{"material": "amorphous Si₄₂S₅₈", "nominal_atomic_percent": {"S": 58.0, "Si": 42.0}, "how_its_cells_were_made": "A learned potential (a NEP) cooled 6 melts of about 100 atoms (starting temperature 1200 K) at 0.7 K/ps, under 0.3 GPa, and another, PET-MAD, annealed them. VASP, in r²SCAN+rVV10 without spin, then relaxed each glass's atoms and volume at 0 K. The melts were cooled under a load, which was chosen to bring six trial glasses near their measured densities. So fast a quench leaves more disorder than a real glass has, and the composition may really crystallise or unmix.", "cell": "Number 2 of 6. One cell's values scatter about the glass's.", "atoms_in_the_cell": {"S": 58, "Si": 42}, "structure": {"method": "A learned potential's quench, last relaxed in r²SCAN+rVV10 by our DFT code.", "cubic_cell_side_angstrom": 13.896, "positions_angstrom": {"S": [[4.8, 0.56, 0.35], [13.83, 1.5, 3.73], [1.16, 11.29, 5.41], [0.89, 9.08, 13.75], [3.53, 12.35, 2.69], [6.96, 13.59, 2.63], [5.68, 1.67, 7.3], [2.65, 2.87, 1.79], [7.41, 9.54, 6.54], [1.16, 0.81, 10.31], [4.54, 1.66, 10.71], [10.67, 9.63, 11.97], [2.07, 8.25, 7.04], [1.63, 11.81, 11.68], [6.44, 4.0, 13.13], [3.11, 8.48, 11.43], [7.79, 8.72, 10.03], [9.06, 2.57, 10.72], [10.35, 12.79, 10.36], [0.41, 5.21, 6.78], [2.22, 0.26, 6.83], [6.42, 10.37, 3.36], [4.05, 5.73, 3.56], [10.22, 9.42, 4.33], [12.44, 7.71, 7.6], [2.75, 6.03, 0.24], [10.21, 10.34, 7.9], [12.41, 11.97, 3.26], [7.22, 13.52, 12.01], [6.32, 4.31, 9.1], [9.28, 1.97, 4.01], [2.88, 3.49, 8.57], [0.1, 8.11, 4.45], [4.66, 11.79, 5.96], [0.25, 6.14, 10.25], [3.41, 9.06, 3.9], [9.32, 12.41, 5.19], [1.85, 3.58, 11.97], [10.92, 1.21, 1.13], [0.08, 9.49, 10.09], [2.91, 11.24, 8.66], [9.08, 2.55, 7.37], [0.03, 0.59, 13.84], [7.17, 4.55, 5.69], [7.26, 11.99, 8.97], [6.2, 7.66, 13.23], [8.0, 5.67, 1.98], [10.51, 4.88, 4.78], [9.19, 8.59, 1.01], [11.95, 6.89, 0.27], [2.9, 3.06, 5.03], [11.43, 4.54, 8.74], [0.14, 4.73, 3.22], [9.46, 6.33, 12.11], [9.67, 11.82, 1.62], [5.95, 2.94, 3.06], [13.25, 1.9, 7.57], [13.45, 12.47, 8.6]], "Si": [[2.77, 8.08, 13.49], [5.31, 12.76, 1.56], [10.74, 5.22, 13.44], [10.4, 11.48, 3.58], [0.01, 4.15, 11.01], [1.02, 11.36, 9.67], [6.01, 10.5, 1.22], [9.03, 3.52, 5.47], [4.86, 2.77, 8.92], [1.37, 9.69, 11.77], [2.66, 12.05, 6.71], [4.41, 6.37, 1.59], [9.31, 10.41, 5.95], [13.06, 5.85, 8.41], [2.58, 2.41, 10.37], [7.88, 2.6, 0.18], [4.69, 8.58, 0.79], [9.37, 4.18, 1.18], [12.0, 13.43, 0.16], [6.41, 5.63, 0.6], [8.16, 10.12, 8.44], [11.15, 2.13, 11.07], [12.71, 2.28, 0.46], [10.53, 3.47, 3.13], [0.66, 0.38, 8.28], [10.34, 7.94, 13.24], [4.43, 10.94, 4.01], [6.36, 1.44, 1.57], [7.08, 3.28, 7.39], [12.18, 3.66, 12.53], [10.78, 0.09, 12.11], [0.26, 7.29, 6.41], [1.73, 9.25, 5.2], [12.8, 3.07, 2.65], [1.39, 3.02, 3.54], [3.97, 3.59, 3.26], [7.63, 9.36, 13.75], [8.35, 12.19, 10.78], [8.56, 9.98, 11.62], [12.65, 2.87, 9.41], [11.86, 11.26, 1.16], [8.7, 1.17, 12.34]]}}, "density": {"method": "The volume that VASP's r²SCAN+rVV10 gave after the learned potential's quench.", "known_error": "It was about 4% under the measured density in 32 chalcogenide glasses and films.", "g_per_cm3": 1.88}, "thermal_conductivity": {"method": "Calculated by the harmonic theory of Allen and Feldman, in r²SCAN+rVV10 without spin, by our plane-wave PAW DFT code. That relaxed the cell's atoms again at its volume, to 0.003 eV/Å, and found its force constants by perturbation theory, at 300 eV and Γ. They were interpolated to 4×4×4 wavevectors, with the long-ranged forces of the Born charges. A mode's diffusivity sums its couplings to the others by the heat flux, and we gave that sum's delta function a Gaussian's standard deviation of 0.86 meV, which is four spacings of the lower half of the modes. The modes have Bose–Einstein statistics, and the structure is frozen at every temperature. Anharmonicity, the long free paths of sound waves, any electrons' heat and a film's interfaces are left out.", "known_error": "It usually reads low, and it failed its check on changes. For about 35 chalcogenide glasses and films at room temperature, it gave a median of about 0.75 of the measured value, and 0.6 to 1.15 for eight in ten. Most bulk selenides read about 0.7, as did Ge₂Sb₂Te₅, the best-measured film, while one laboratory's films and two Te-rich glasses mostly read high. It followed the changes among bulk Ge–Ga–Se glasses, but among like tellurides it did worse than assuming none. Other temperatures are unchecked, and many such glasses soften or crystallise below 600 K.", "at_300_k_w_per_m_k": 0.294, "along_x_y_and_z_at_300_k_w_per_m_k": [0.273, 0.316, 0.294], "by_temperature_w_per_m_k": {"100 K": 0.201, "150 K": 0.241, "200 K": 0.266, "250 K": 0.283, "300 K": 0.294, "400 K": 0.307, "500 K": 0.314, "600 K": 0.319}}, "dielectric_response": {"method": "Perturbation theory in r²SCAN+rVV10 by our DFT code, on one shifted k-point, with the ions' part from the harmonic modes at Γ. One soft mode can dominate that part in a cell.", "known_error": "These weren't checked against measurements, and defect levels in a quenched cell's gap can inflate them. In 99 chalcogenide cells the electronic constant was a median 6% above that of a method in VASP, and the static one 9%.", "electronic_dielectric_constant": 4.29, "static_dielectric_constant": 5.7, "mean_born_charges_e": {"S": -1.29, "Si": 1.77}}, "run_times": ["r²SCAN+rVV10 relaxation, perturbation theory with a field and Allen–Feldman sums in our DFT code (100 atoms): 437 s on 16 vCPUs (AMD EPYC)."]}